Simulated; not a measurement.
{"series": "AlClI2*, on the clean faces of conductors", "what_changes": "the face", "about": "These values are gathered from the members' own records, and the series may have further members that aren't given here. A pair of members is compared in the methods that have both. The methods disagree on it if two put it in opposite orders, each by more than any stated margin, and it's otherwise too close to tell if one is within that margin. Signs are counted likewise. A percentage is null where the mean size is within the margin. Agreement between methods doesn't show that they're right.", "quantities": [{"quantity": "the energy of AlClI2(g) → AlClI2*, in eV", "methods_and_checks": ["Plane-wave PAW DFT. rev-vdW-DF2 made the structures and vibrations, from starts that learned potentials proposed, and r²SCAN+rVV10, optB88-vdW and RPBE are single points on those structures. optB88-vdW is close kin to rev-vdW-DF2, so their agreement shows little, and RPBE has no dispersion, so it binds large fragments too weakly. A star marks what is adsorbed. Each fragment is alone in its cell on a clean face, where a film that grows is crowded and rough. Energies are electronic, with no zero-point energy unless they say so. Against 9 binding energies of H, O and small molecules on Ru, Rh and Ir, derived from measurements, the mean absolute error was 0.33 eV (29% of the mean size) in rev-vdW-DF2, 0.49 (43%) in r²SCAN+rVV10, 0.33 (29%) in optB88-vdW and 0.29 (25%) in RPBE. In rev-vdW-DF2, all of them were too strong. RPBE's error is mostly that of NH₃ and two alkanes, which it binds too weakly or not at all. In rev-vdW-DF2, 7 differences between them of over 0.2 eV (0.61 on average) were 25% off, and 100% had the right sign. So rev-vdW-DF2 missed our pass mark (0.2 eV and 25%, with differences under 50% off and 85% right in sign). Trends between faces are barely tested. No measured case had a halogen, a precursor or a large ligand, or was on Mo or a compound. In all 26 whole reactions that were checked against tabulated enthalpies (of metal halides, carbonyls and RuO₄), all four methods put the way from the gaseous precursor to the film too far uphill, by a mean 1.6 to 1.9 eV a molecule (47% to 57% of the mean size). Their spread doesn't show this error, and how it's shared among the steps is unknown."], "members": [{"member": "Al₃Sc(111)", "rev-vdW-DF2": -2.32, "r²SCAN+rVV10": -2.34, "optB88-vdW": -2.35, "RPBE": -1.16}, {"member": "Al₃Ta(110)", "rev-vdW-DF2": -2.58, "r²SCAN+rVV10": -2.68, "optB88-vdW": -2.53, "RPBE": -1.55}, {"member": "Al₃Ti(110)", "note": "In DFT 1 of its 5 starts didn't stay whole, and the lowest of those became AlClI* + I*, so this minimum may be a high and short-lived one, whose energy is no guide to how strongly the face binds it.", "rev-vdW-DF2": -2.33, "r²SCAN+rVV10": -2.38, "optB88-vdW": -2.28, "RPBE": -1.32}, {"member": "CoAl(110)", "note": "In DFT 1 of its 2 starts didn't stay whole, and the lowest of those became AlClI* + I*, so this minimum may be a high and short-lived one, whose energy is no guide to how strongly the face binds it.", "rev-vdW-DF2": -3.53, "r²SCAN+rVV10": -3.88, "optB88-vdW": -3.33, "RPBE": -2.12}, {"member": "D0₂₃-ZrAl₃(110)", "note": "In DFT 1 of its 4 starts didn't stay whole, and the lowest of those became AlClI* + I*, so this minimum may be a high and short-lived one, whose energy is no guide to how strongly the face binds it.", "rev-vdW-DF2": -2.53, "r²SCAN+rVV10": -2.61, "optB88-vdW": -2.47, "RPBE": -1.53}, {"member": "IrAl(110)", "rev-vdW-DF2": -3.21, "r²SCAN+rVV10": -3.56, "optB88-vdW": -3.13, "RPBE": -1.98}, {"member": "NiAl(100)", "note": "In DFT 1 of its 5 starts didn't stay whole, and the lowest of those became AlI2* + Cl*, so this minimum may be a high and short-lived one, whose energy is no guide to how strongly the face binds it.", "rev-vdW-DF2": -3.05, "r²SCAN+rVV10": -3.2, "optB88-vdW": -3.11, "RPBE": -2.05}, {"member": "NiAl(110)", "note": "It has a pose 0.20 eV lower in rev-vdW-DF2 that counts as broken, though its Al–I distance is only 3.44 Å, so its energy depends on where a bond is taken to end. In DFT 2 of its 6 starts didn't stay whole, and the lowest of those became AlClI* + I*, so this minimum may be a high and short-lived one, whose energy is no guide to how strongly the face binds it.", "rev-vdW-DF2": -1.94, "r²SCAN+rVV10": -2.09, "optB88-vdW": -1.94, "RPBE": -0.8}, {"member": "Ni₂Al₃(10-11)", "rev-vdW-DF2": -2.85, "r²SCAN+rVV10": -2.94, "optB88-vdW": -2.94, "RPBE": -1.96}, {"member": "RhAl(110)", "note": "It has a pose 0.53 eV lower in rev-vdW-DF2 that counts as broken, though its Al–I distance is only 3.42 Å, so its energy depends on where a bond is taken to end. In DFT 2 of its 5 starts didn't stay whole, and the lowest of those became AlClI* + I*, so this minimum may be a high and short-lived one, whose energy is no guide to how strongly the face binds it.", "rev-vdW-DF2": -2.57, "r²SCAN+rVV10": -2.77, "optB88-vdW": -2.53, "RPBE": -1.32}, {"member": "γ-TiAl(110)", "rev-vdW-DF2": -2.23, "r²SCAN+rVV10": -2.35, "optB88-vdW": -2.21, "RPBE": -1.3}, {"member": "η₂-CuAl(001)", "rev-vdW-DF2": -2.44, "r²SCAN+rVV10": -2.53, "optB88-vdW": -2.52, "RPBE": -1.45}, {"member": "θ-CuAl₂(001)", "rev-vdW-DF2": -2.11, "r²SCAN+rVV10": -2.07, "optB88-vdW": -2.21, "RPBE": -1.29}, {"member": "θ-CuAl₂(101)", "note": "In DFT 1 of its 5 starts didn't stay whole, and the lowest of those became AlClI* + I*, so this minimum may be a high and short-lived one, whose energy is no guide to how strongly the face binds it.", "rev-vdW-DF2": -1.87, "r²SCAN+rVV10": -2.1, "optB88-vdW": -1.89, "RPBE": -0.92}], "agreement": {"margin": 0.05, "all methods but RPBE": {"on_each_member's_sign": {"agree": 14, "disagree": 0}, "on_each_pair's_order": {"agree": 77, "disagree": 0, "too_close_to_tell": 14}}, "all methods": {"on_each_member's_sign": {"agree": 14, "disagree": 0}, "on_each_pair's_order": {"agree": 71, "disagree": 8, "too_close_to_tell": 12}}, "r²SCAN+rVV10 against rev-vdW-DF2": {"on_each_member's_sign": {"agree": 14, "disagree": 0}, "on_each_pair's_order": {"agree": 82, "disagree": 0, "too_close_to_tell": 9}, "mean_difference": -0.139, "mean_absolute_difference_as_percent_of_the_mean_size": 5.7, "mean_absolute_difference_in_changes_between_members_as_percent_of_their_mean_size": 23.1}, "optB88-vdW against rev-vdW-DF2": {"on_each_member's_sign": {"agree": 14, "disagree": 0}, "on_each_pair's_order": {"agree": 81, "disagree": 0, "too_close_to_tell": 10}, "mean_difference": 0.00857, "mean_absolute_difference_as_percent_of_the_mean_size": 2.5, "mean_absolute_difference_in_changes_between_members_as_percent_of_their_mean_size": 16.6}, "RPBE against rev-vdW-DF2": {"on_each_member's_sign": {"agree": 14, "disagree": 0}, "on_each_pair's_order": {"agree": 75, "disagree": 5, "too_close_to_tell": 11}, "mean_difference": 1.06, "mean_absolute_difference_as_percent_of_the_mean_size": 41.6, "mean_absolute_difference_in_changes_between_members_as_percent_of_their_mean_size": 33.0}}}]}